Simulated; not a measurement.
{"formula": "YbPo", "space_group": "Fm-3m", "property": "band gap", "method": {"name": "HSE06, without phonons or spin–orbit coupling, but for the values that name the coupling", "program": "dft", "known_error": "In our tests on two compounds of divalent ytterbium, HSE06's gap without spin–orbit coupling was 0.3 and 0.85 eV narrower than the measured one."}, "notes": ["The change that spin–orbit coupling makes to the gap is from HSE06 made self-consistent with it.", "HSE06 puts ytterbium's filled 4f levels too high, so a gap that starts from them is too narrow, and far too narrow with the coupling.", "The remaining notes are on the crystal's structure and ground state.", "Nearly all the compounds of Po from which the hull is built are copies of like elements' compounds, so a missing competing phase is likelier than usual.", "r²SCAN binds trivalent Yb too weakly, by about 0.6 eV for each Yb atom beyond its usual error, and divalent YbCl₂ by 0.4, in our tests against measurement. It also puts Yb's filled 4f levels too high, which narrows the gap of a compound of divalent Yb or closes it."], "caution": "The crystal's structure or ground state is in some doubt; see the notes after the results.", "structure": {"cell": {"a": 6.407}, "sites": [["Yb", "4a", 0, 0, 0], ["Po", "4b", 0.5, 0.5, 0.5]], "relaxed_in": "r²SCAN+rVV10", "starting_structure": "a measured one from the Crystallography Open Database"}, "values": {"band_gap_eV": 1.13, "gap_type": "indirect", "valence_top_at": "Γ", "conduction_bottom_at": "X", "least_direct_gap_eV": 1.7, "least_direct_gap_at": "Γ", "band_gap_with_spin_orbit_eV": 0.45, "least_direct_gap_with_spin_orbit_eV": 1.03}, "ground_state": {"method": "r²SCAN+rVV10", "program": "dft", "energy_above_hull_meV_per_atom": 0, "band_gap_eV": 0.0, "band_gap_with_spin_orbit_eV": 0.0, "magnetic_order": "none"}, "notes_on_the_results": {"notes": ["The structure was relaxed as a metal's, since r²SCAN+rVV10 leaves it no gap.", "The remaining notes are on the crystal's structure and ground state.", "Its volume ends 6% smaller than in the measured structure from which it began, which is beyond the usual error.", "One compound that might be among its lowest competing phases, Yb₂Po₃ (structure by analogy, space group P2_1/m, with 30 atoms in its primitive cell), went uncalculated, so the energy above the hull may be too low.", "Spin–orbit coupling takes the ground state's density of states at the Fermi level from 0.28 to 4.67 per eV per atom. So large a change may come from a sharp peak, and is then unreliable."]}, "run_times": {"this_property": ["HSE06 single point with band energies (2 atoms, 6×6×6 k-mesh, bands at 2 k-points): 17 s on 16 vCPUs (AMD EPYC).", "HSE06+SOC single point (2 atoms, 6×6×6 k-mesh): 50 s on 16 vCPUs (AMD EPYC).", "Together these used 18 vCPU-minutes."]}}